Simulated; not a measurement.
{"formula": "Ce3NCl3", "space_group": "P2_1/m", "property": "magnetic ordering temperature, exchange couplings and magnons", "method": {"name": "r²SCAN linear response, with a classical Monte Carlo", "program": "The DFT code and UppASD 6.0.2", "known_error": "Our tests had too few crystals with such spins to give its error, but a weak ferromagnet's temperature can be over ten times too high."}, "notes": ["These values belong to the calculated collinear order, which may well not be the real one, and another order would have others.", "The spins are turned slightly, with all the electrons free to relax, and the energy is mapped on E = −Σ J e·e over pairs of unit vectors, so a positive J favours parallel spins.", "The response is on a k-mesh of 270 points, with 152 empty bands and a smearing of 0.1 eV.", "The Curie–Weiss temperature is much rougher than an ordering temperature, and can have the wrong sign where couplings compete.", "An element's sites are numbered as they come in the structure.", "The remaining notes are on the crystal's structure and ground state.", "r²SCAN leaves the 4f electron of trivalent Ce at the Fermi level, which can make an insulator a metal. A partly filled 4f shell has several states in r²SCAN, and a calculation can end in one that is up to 0.1 eV per atom above the lowest.", "Without a U, r²SCAN can turn an insulating oxide or halide with moments into a metal.", "r²SCAN can give a metal moments that are too large, or that the real one lacks, and can choose the wrong order."], "caution": "Some of these results are doubtful; see the notes after them.", "structure": {"cell": {"a": 8.135, "b": 3.783, "c": 11.054, "beta": 94.58}, "sites": [["Ce", "2e", 0.0927, 0.25, 0.3923], ["Ce", "2e", 0.1329, 0.25, 0.843], ["Ce", "2e", 0.675, 0.25, 0.3762], ["N", "2e", 0.1212, 0.25, 0.6215], ["Cl", "2e", 0.1319, 0.25, 0.1208], ["Cl", "2e", 0.6048, 0.25, 0.1213], ["Cl", "2e", 0.623, 0.25, 0.6352]], "relaxed_in": "r²SCAN", "starting_structure": "a calculated one from the Alexandria database"}, "values": {"curie_temperature_K": null}, "ground_state": {"method": "r²SCAN", "program": "dft", "energy_above_hull_meV_per_atom": 65, "magnetic_order": "ferromagnetic", "kind_of_order_is_decided_in_this_method": false}, "notes_on_the_results": {"notes": ["Because of the f moments of Ce, none of the figures below is given as a value.", "An oxide or a halide without a gap is often a false metal, whose couplings can be far from the real crystal's.", "In this calculation it is a metal. Its spins are Ce1 1.08, Ce2 1.20 and Ce3 1.22 μB, with what they induce around them. Spin–orbit coupling is left out, and the functional describes the f moments of Ce badly, so what follows may be far from the truth.", "The chief couplings in meV, each with the first atom's number of such neighbours: Ce1–Ce3 +3.35 (1 at 3.39 Å), +4.99 (2 at 3.59 Å), +1.55 (2 at 5.08 Å), +0.55 (2 at 6.08 Å); Ce1–Ce1 +1.88 (2 at 3.48 Å), +0.04 (2 at 3.78 Å); Ce2–Ce3 +6.65 (2 at 3.54 Å); Ce1–Ce2 +0.48 (2 at 3.60 Å); Ce2–Ce2 +2.01 (2 at 3.78 Å), +0.68 (2 at 4.64 Å). They are chosen by strength, number and nearness, and the strongest left out is Ce1–Ce1 −1.18 (2 at 6.38 Å).", "All of one atom's couplings add up to: Ce1 +20.5, Ce2 +23.5, Ce3 +30.2 meV. The model fades them out between 7 and 14 Å, and each sum is of the faded ones, though the chief couplings are given whole.", "In the model this order is stable against every small turn, so no spiral, canting or other order lies lower.", "In a classical Monte Carlo (UppASD) it orders at 57 K, against 97 K in mean field. Pairs with the small moments of Ce1 carry 53% of the couplings. Such moments change their size as they turn, which the model leaves out, so the temperatures are rough. The Curie–Weiss temperature is +97 K.", "Magnons, by UppASD's linear spin-wave theory without anisotropy: their band is 82 meV wide, and the stiffness D of ħω = Dq² is 62 meV Å², the geometric mean of three principal values that run from 55 to 73. That is an exchange stiffness A of 0.52 pJ/m. The higher magnons would be broadened by the electrons' spin flips.", "The remaining notes are on the crystal's structure and ground state.", "The magnetic order is undecided, since the lowest states are too close to rank with confidence."]}, "run_times": {"this_property": ["r²SCAN single point (14 atoms, 48 k-points, spin-polarised, light settings): 10 min on 4 vCPUs (Intel Xeon).", "r²SCAN single point with exchange couplings (14 atoms, 270 k-points, spin-polarised): 86 min on 32 vCPUs (Intel Xeon).", "UppASD, classical Heisenberg Monte Carlo temperature scan with the model's ground state and spin waves (6 spins and 648 couplings per cell, supercells of some thousands of spins): 16 s on 16 vCPUs (AMD EPYC).", "Together these used 47 vCPU-hours."]}}